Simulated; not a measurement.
{"material": "amorphous Al₀.₈Zr₀.₂O₁.₆ on 4H-SiC", "family": "amorphous insulators on GaN and silicon carbide", "design": {"channel": "4H-SiC", "host": "Al", "guest": "Zr", "share": 0.2, "nitrogen": 0}, "what": "one periodic stack of amorphous Al₀.₈Zr₀.₂O₁.₆ and 4H-SiC(0001), with two interfaces", "formula": "Al32Zr8C120H24O76Si120", "method": "Quenched from the melt with the learned potential PET-MAD, and partly relaxed in r²SCAN with the channel's inner planes held. The barriers use this stack's line-up, HSE06 edges for the channel, and dielectric-dependent PBE0 edges for the vibrating glass. The channel is two mirrored halves, whose backs are capped with hydrogen and face each other across a gap.", "check_against_measurements": {"summary": "Barriers for holes were compared with 18 photoemission values from three groups, mostly of simple oxides on GaN. A change of insulator within one group's values was 0.63 eV off, against 1.03 eV for predicting no change, but among the metal oxides alone it was hardly better than predicting no change. Barriers for electrons failed the same check (1.6 eV off, no better than no change), and oxynitrides, the interface's own dipole and the other properties are unchecked.", "properties": {"barrier for holes": {"bar": "missed, with an error in a change of 0.63 eV, where 0.5 was allowed and predicting no change gives 1.03", "least_change_taken_as_resolved": "0.65 eV"}}, "failed": {"barrier for electrons": "an error in a change of 1.63 eV, against a bar of 0.50 and 1.60 for predicting no change"}}, "caveats": ["The hybrid's gaps of these glasses can miss those of real films by about 2 eV either way. Silica's is 9.9 eV against a measured 8.9 (Afanas'ev and Stesmans, 2000), and MgO's barriers on GaN are 2.3 eV for holes and 0.1 for electrons, against a measured 1.2 and 2.8 (Supardan and colleagues, 2019)."], "caution": "Some of these results are doubtful; see the notes after them.", "against_photoemission": "This very pair wasn't compared. In the check's Al₂O₃ on 4H-SiC, the insulator's conduction edge over the channel's valence edge is 0.82 eV below one group's measured value, and the barrier for holes is 0.71 eV above one group's measured value. This design may miss by another amount.", "quench_ps": 13.8, "barriers_ev": {"electrons": 0.771, "holes": 3.016}, "r2scan_gap_at_one_k_point_ev": 2.383, "largest_force_left_ev_angstrom": 0.139, "structure_from_learned_potential": {"lattice_angstrom": [[9.228, 5.328, 0.0], [-9.228, 5.328, 0.0], [0.0, 0.0, 44.266]], "sites_fractional": [["Si", 0.0026, 0.4981, 0.6154], ["Si", 0.173, 0.8407, 0.6202], ["Si", 0.0022, 0.0033, 0.619], ["Si", 0.1649, 0.3332, 0.6177], ["Si", 0.3324, 0.6657, 0.6198], ["Si", 0.3365, 0.168, 0.6197], ["Si", 0.5025, 0.5045, 0.6211], ["Si", 0.6708, 0.8325, 0.6214], ["Si", 0.5039, 0.0045, 0.6171], ["Si", 0.6712, 0.3369, 0.617], ["Si", 0.8384, 0.6625, 0.6209], ["Si", 0.8314, 0.1689, 0.6179], ["C", 0.1698, 0.6707, 0.6053], ["C", 0.3366, 0.0026, 0.6039], ["C", 0.1692, 0.168, 0.605], ["C", 0.334, 0.5007, 0.6053], ["C", 0.5027, 0.8327, 0.6066], ["C", 0.5021, 0.3372, 0.606], ["C", 0.672, 0.6679, 0.6064], ["C", 0.8335, 0.0007, 0.6059], ["C", 0.6685, 0.1689, 0.6032], ["C", 0.8369, 0.5012, 0.6032], ["C", 0.0021, 0.8349, 0.6066], ["C", 0.9993, 0.3305, 0.6028], ["Si", 0.1678, 0.6681, 0.5623], ["Si", 0.3335, 0.0004, 0.5619], ["Si", 0.1672, 0.1667, 0.5623], ["Si", 0.3337, 0.5002, 0.5625], ["Si", 0.5004, 0.8325, 0.5628], ["Si", 0.4999, 0.3342, 0.5627], ["Si", 0.6678, 0.6669, 0.5632], ["Si", 0.833, 0.9996, 0.5625], ["Si", 0.667, 0.1671, 0.5613], ["Si", 0.8336, 0.5005, 0.5614], ["Si", 0.0001, 0.8334, 0.563], ["Si", 0.9995, 0.3323, 0.5611], ["C", 0.1667, 0.5, 0.5481], ["C", 0.3333, 0.8333, 0.5481], ["C", 0.1667, 1.0, 0.5481], ["C", 0.3333, 0.3333, 0.5481], ["C", 0.5, 0.6667, 0.5481], ["C", 0.5, 0.1667, 0.5481], ["C", 0.6667, 0.5, 0.5481], ["C", 0.8333, 0.8333, 0.5481], ["C", 0.6667, 1.0, 0.5481], ["C", 0.8333, 0.3333, 0.5481], ["C", 0.0, 0.6667, 0.5481], ["C", 0.0, 0.1667, 0.5481], ["Si", 0.1667, 0.5, 0.5053], ["Si", 0.3333, 0.8333, 0.5053], ["Si", 0.1667, 1.0, 0.5053], ["Si", 0.3333, 0.3333, 0.5053], ["Si", 0.5, 0.6667, 0.5053], ["Si", 0.5, 0.1667, 0.5053], ["Si", 0.6667, 0.5, 0.5053], ["Si", 0.8333, 0.8333, 0.5053], ["Si", 0.6667, 1.0, 0.5053], ["Si", 0.8333, 0.3333, 0.5053], ["Si", 0.0, 0.6667, 0.5053], ["Si", 0.0, 0.1667, 0.5053], ["C", 0.1667, 0.6667, 0.4911], ["C", 0.3333, 0.0, 0.4911], ["C", 0.1667, 0.1667, 0.4911], ["C", 0.3333, 0.5, 0.4911], ["C", 0.5, 0.8333, 0.4911], ["C", 0.5, 0.3333, 0.4911], ["C", 0.6667, 0.6667, 0.4911], ["C", 0.8333, 0.0, 0.4911], ["C", 0.6667, 0.1667, 0.4911], ["C", 0.8333, 0.5, 0.4911], ["C", 0.0, 0.8333, 0.4911], ["C", 0.0, 0.3333, 0.4911], ["Si", 0.1667, 0.6667, 0.4484], ["Si", 0.3333, 0.0, 0.4484], ["Si", 0.1667, 0.1667, 0.4484], ["Si", 0.3333, 0.5, 0.4484], ["Si", 0.5, 0.8333, 0.4484], ["Si", 0.5, 0.3333, 0.4484], ["Si", 0.6667, 0.6667, 0.4484], ["Si", 0.8333, 0.0, 0.4484], ["Si", 0.6667, 0.1667, 0.4484], ["Si", 0.8333, 0.5, 0.4484], ["Si", 0.0, 0.8333, 0.4484], ["Si", 0.0, 0.3333, 0.4484], ["C", 1.0, 0.5, 0.4343], ["C", 0.1667, 0.8333, 0.4343], ["C", 0.0, 0.0, 0.4343], ["C", 0.1667, 0.3333, 0.4343], ["C", 0.3333, 0.6667, 0.4343], ["C", 0.3333, 0.1667, 0.4343], ["C", 0.5, 0.5, 0.4343], ["C", 0.6667, 0.8333, 0.4343], ["C", 0.5, 1.0, 0.4343], ["C", 0.6667, 0.3333, 0.4343], ["C", 0.8333, 0.6667, 0.4343], ["C", 0.8333, 0.1667, 0.4343], ["Si", 1.0, 0.5, 0.3916], ["Si", 0.1667, 0.8333, 0.3916], ["Si", 0.0, 0.0, 0.3916], ["Si", 0.1667, 0.3333, 0.3916], ["Si", 0.3333, 0.6667, 0.3916], ["Si", 0.3333, 0.1667, 0.3916], ["Si", 0.5, 0.5, 0.3916], ["Si", 0.6667, 0.8333, 0.3916], ["Si", 0.5, 1.0, 0.3916], ["Si", 0.6667, 0.3333, 0.3916], ["Si", 0.8333, 0.6667, 0.3916], ["Si", 0.8333, 0.1667, 0.3916], ["C", 0.1667, 0.6667, 0.3773], ["C", 0.3333, 0.0, 0.3773], ["C", 0.1667, 0.1667, 0.3773], ["C", 0.3333, 0.5, 0.3773], ["C", 0.5, 0.8333, 0.3773], ["C", 0.5, 0.3333, 0.3773], ["C", 0.6667, 0.6667, 0.3773], ["C", 0.8333, 0.0, 0.3773], ["C", 0.6667, 0.1667, 0.3773], ["C", 0.8333, 0.5, 0.3773], ["C", 0.0, 0.8333, 0.3773], ["C", 0.0, 0.3333, 0.3773], ["H", 0.1667, 0.6667, 0.3531], ["H", 0.3333, 0.0, 0.3531], ["H", 0.1667, 0.1667, 0.3531], ["H", 0.3333, 0.5, 0.3531], ["H", 0.5, 0.8333, 0.3531], ["H", 0.5, 0.3333, 0.3531], ["H", 0.6667, 0.6667, 0.3531], ["H", 0.8333, 0.0, 0.3531], ["H", 0.6667, 0.1667, 0.3531], ["H", 0.8333, 0.5, 0.3531], ["H", 0.0, 0.8333, 0.3531], ["H", 0.0, 0.3333, 0.3531], ["Si", 0.0013, 0.5055, 0.0019], ["Si", 0.1697, 0.8445, 0.0002], ["Si", 0.9999, 0.01, 0.0025], ["Si", 0.1655, 0.3387, 0.0012], ["Si", 0.3358, 0.6714, 0.998], ["Si", 0.3359, 0.1723, 0.9984], ["Si", 0.4971, 0.5043, 0.9984], ["Si", 0.6693, 0.8473, 0.9978], ["Si", 0.4963, 0.0049, 0.9977], ["Si", 0.6672, 0.3463, 0.9981], ["Si", 0.8436, 0.6759, 0.9998], ["Si", 0.837, 0.1736, 0.0007], ["C", 0.1691, 0.6746, 0.013], ["C", 0.3343, 0.007, 0.0147], ["C", 0.1701, 0.174, 0.0141], ["C", 0.3339, 0.505, 0.0143], ["C", 0.4999, 0.8389, 0.0129], ["C", 0.5002, 0.3398, 0.0132], ["C", 0.6694, 0.6734, 0.0108], ["C", 0.8332, 0.0071, 0.0157], ["C", 0.6671, 0.1746, 0.0116], ["C", 0.8346, 0.5062, 0.0147], ["C", 0.0029, 0.8424, 0.015], ["C", 0.001, 0.3392, 0.0156], ["Si", 0.1679, 0.6686, 0.0564], ["Si", 0.3336, 0.0012, 0.0567], ["Si", 0.1679, 0.168, 0.0569], ["Si", 0.3338, 0.501, 0.0567], ["Si", 0.4999, 0.8343, 0.0559], ["Si", 0.5, 0.3343, 0.0562], ["Si", 0.6669, 0.6679, 0.0555], ["Si", 0.8326, 0.0008, 0.0574], ["Si", 0.6663, 0.168, 0.0557], ["Si", 0.8329, 0.5007, 0.057], ["Si", 0.0005, 0.8346, 0.0573], ["Si", 0.0001, 0.334, 0.0576], ["C", 0.1667, 0.5, 0.071], ["C", 0.3333, 0.8333, 0.071], ["C", 0.1667, 1.0, 0.071], ["C", 0.3333, 0.3333, 0.071], ["C", 0.5, 0.6667, 0.071], ["C", 0.5, 0.1667, 0.071], ["C", 0.6667, 0.5, 0.071], ["C", 0.8333, 0.8333, 0.071], ["C", 0.6667, 1.0, 0.071], ["C", 0.8333, 0.3333, 0.071], ["C", 0.0, 0.6667, 0.071], ["C", 0.0, 0.1667, 0.071], ["Si", 0.1667, 0.5, 0.1138], ["Si", 0.3333, 0.8333, 0.1138], ["Si", 0.1667, 1.0, 0.1138], ["Si", 0.3333, 0.3333, 0.1138], ["Si", 0.5, 0.6667, 0.1138], ["Si", 0.5, 0.1667, 0.1138], ["Si", 0.6667, 0.5, 0.1138], ["Si", 0.8333, 0.8333, 0.1138], ["Si", 0.6667, 1.0, 0.1138], ["Si", 0.8333, 0.3333, 0.1138], ["Si", 0.0, 0.6667, 0.1138], ["Si", 0.0, 0.1667, 0.1138], ["C", 0.1667, 0.6667, 0.128], ["C", 0.3333, 0.0, 0.128], ["C", 0.1667, 0.1667, 0.128], ["C", 0.3333, 0.5, 0.128], ["C", 0.5, 0.8333, 0.128], ["C", 0.5, 0.3333, 0.128], ["C", 0.6667, 0.6667, 0.128], ["C", 0.8333, 0.0, 0.128], ["C", 0.6667, 0.1667, 0.128], ["C", 0.8333, 0.5, 0.128], ["C", 0.0, 0.8333, 0.128], ["C", 0.0, 0.3333, 0.128], ["Si", 0.1667, 0.6667, 0.1707], ["Si", 0.3333, 0.0, 0.1707], ["Si", 0.1667, 0.1667, 0.1707], ["Si", 0.3333, 0.5, 0.1707], ["Si", 0.5, 0.8333, 0.1707], ["Si", 0.5, 0.3333, 0.1707], ["Si", 0.6667, 0.6667, 0.1707], ["Si", 0.8333, 0.0, 0.1707], ["Si", 0.6667, 0.1667, 0.1707], ["Si", 0.8333, 0.5, 0.1707], ["Si", 0.0, 0.8333, 0.1707], ["Si", 0.0, 0.3333, 0.1707], ["C", 1.0, 0.5, 0.1847], ["C", 0.1667, 0.8333, 0.1847], ["C", 0.0, 0.0, 0.1847], ["C", 0.1667, 0.3333, 0.1847], ["C", 0.3333, 0.6667, 0.1847], ["C", 0.3333, 0.1667, 0.1847], ["C", 0.5, 0.5, 0.1847], ["C", 0.6667, 0.8333, 0.1847], ["C", 0.5, 1.0, 0.1847], ["C", 0.6667, 0.3333, 0.1847], ["C", 0.8333, 0.6667, 0.1847], ["C", 0.8333, 0.1667, 0.1847], ["Si", 1.0, 0.5, 0.2275], ["Si", 0.1667, 0.8333, 0.2275], ["Si", 0.0, 0.0, 0.2275], ["Si", 0.1667, 0.3333, 0.2275], ["Si", 0.3333, 0.6667, 0.2275], ["Si", 0.3333, 0.1667, 0.2275], ["Si", 0.5, 0.5, 0.2275], ["Si", 0.6667, 0.8333, 0.2275], ["Si", 0.5, 1.0, 0.2275], ["Si", 0.6667, 0.3333, 0.2275], ["Si", 0.8333, 0.6667, 0.2275], ["Si", 0.8333, 0.1667, 0.2275], ["C", 0.1667, 0.6667, 0.2418], ["C", 0.3333, 0.0, 0.2418], ["C", 0.1667, 0.1667, 0.2418], ["C", 0.3333, 0.5, 0.2418], ["C", 0.5, 0.8333, 0.2418], ["C", 0.5, 0.3333, 0.2418], ["C", 0.6667, 0.6667, 0.2418], ["C", 0.8333, 0.0, 0.2418], ["C", 0.6667, 0.1667, 0.2418], ["C", 0.8333, 0.5, 0.2418], ["C", 0.0, 0.8333, 0.2418], ["C", 0.0, 0.3333, 0.2418], ["H", 0.1667, 0.6667, 0.2659], ["H", 0.3333, 0.0, 0.2659], ["H", 0.1667, 0.1667, 0.2659], ["H", 0.3333, 0.5, 0.2659], ["H", 0.5, 0.8333, 0.2659], ["H", 0.5, 0.3333, 0.2659], ["H", 0.6667, 0.6667, 0.2659], ["H", 0.8333, 0.0, 0.2659], ["H", 0.6667, 0.1667, 0.2659], ["H", 0.8333, 0.5, 0.2659], ["H", 0.0, 0.8333, 0.2659], ["H", 0.0, 0.3333, 0.2659], ["O", 0.9248, 0.8385, 0.8691], ["Al", 0.0161, 0.2363, 0.8348], ["Zr", 0.133, 0.0146, 0.8744], ["O", 0.7726, 0.7754, 0.765], ["Al", 0.0084, 0.8742, 0.9454], ["O", 0.891, 0.686, 0.9634], ["O", 0.1543, 0.3458, 0.9638], ["Al", 0.2703, 0.3345, 0.7181], ["O", 0.6677, 0.8237, 0.6591], ["O", 0.1217, 0.1623, 0.703], ["O", 0.149, 0.9902, 0.9171], ["O", 0.5709, 0.753, 0.7127], ["Al", 0.6698, 0.1933, 0.6775], ["O", 0.1673, 0.8684, 0.9626], ["Al", 0.2485, 0.3879, 0.7847], ["O", 0.5156, 0.1094, 0.7028], ["O", 0.2874, 0.7572, 0.7467], ["Al", 0.5862, 0.5826, 0.8428], ["O", 0.7865, 0.3511, 0.7029], ["O", 0.0039, 0.4833, 0.6521], ["O", 0.619, 0.6141, 0.8821], ["O", 0.1497, 0.4629, 0.9169], ["Al", 0.7291, 0.375, 0.8403], ["Al", 0.8485, 0.5023, 0.9425], ["O", 0.1611, 0.8374, 0.8621], ["O", 0.333, 0.6508, 0.9616], ["Zr", 0.4123, 0.1272, 0.7397], ["Al", 0.2342, 0.8137, 0.7828], ["O", 0.6956, 0.342, 0.6536], ["O", 0.1619, 0.3112, 0.7506], ["O", 0.6891, 0.2244, 0.865], ["Al", 0.3042, 0.4916, 0.9433], ["O", 0.4037, 0.2989, 0.7307], ["O", 0.5721, 0.3926, 0.8345], ["O", 0.5881, 0.7552, 0.8296], ["O", 0.0493, 0.5811, 0.7004], ["Al", 0.7522, 0.8675, 0.6961], ["O", 0.8734, 0.2131, 0.7523], ["O", 0.0482, 0.7711, 0.7528], ["O", 0.5768, 0.1612, 0.7673], ["O", 0.8511, 0.6377, 0.6571], ["Al", 0.0905, 0.9851, 0.6889], ["O", 0.3462, 0.1316, 0.8553], ["O", 0.8675, 0.093, 0.8162], ["O", 0.5014, 0.5233, 0.6575], ["O", 0.6499, 0.9254, 0.778], ["O", 0.3353, 0.1559, 0.6562], ["Al", 0.8449, 0.2582, 0.8891], ["Al", 0.331, 0.0149, 0.942], ["O", 0.0874, 0.6682, 0.805], ["Al", 0.3135, 0.8387, 0.8771], ["O", 0.8229, 0.3498, 0.8076], ["Al", 0.3716, 0.291, 0.8367], ["Al", 0.9965, 0.1536, 0.7357], ["O", 0.8682, 0.3745, 0.9187], ["O", 0.9878, 0.4896, 0.9647], ["O", 0.7781, 0.5699, 0.9145], ["Zr", 0.9693, 0.7194, 0.837], ["Al", 0.8381, 0.0114, 0.9409], ["O", 0.8227, 0.1701, 0.6559], ["Al", 0.9227, 0.3677, 0.7275], ["Al", 0.1026, 0.6637, 0.735], ["O", 0.3848, 0.4649, 0.843], ["Al", 0.4488, 0.7951, 0.835], ["O", 0.8657, 0.1799, 0.9639], ["Al", 0.9829, 0.1776, 0.6767], ["Al", 0.4633, 0.6341, 0.6808], ["O", 0.9142, 0.85, 0.7059], ["Al", 0.0067, 0.4788, 0.7965], ["Zr", 0.7875, 0.8631, 0.8049], ["O", 0.2688, 0.2411, 0.8004], ["O", 0.1379, 0.33, 0.6544], ["Zr", 0.5531, 0.4378, 0.9207], ["O", 0.1944, 0.8689, 0.6568], ["O", 0.3975, 0.5549, 0.7743], ["O", 0.1483, 0.2129, 0.8558], ["O", 0.3806, 0.9755, 0.9047], ["O", 0.0012, 0.0205, 0.6566], ["O", 0.3425, 0.1687, 0.9616], ["Al", 0.1506, 0.055, 0.7887], ["O", 0.6772, 0.3893, 0.9614], ["O", 0.1073, 0.3885, 0.8073], ["Zr", 0.4731, 0.7466, 0.7588], ["O", 0.8755, 0.5305, 0.8544], ["O", 0.6855, 0.8847, 0.9623], ["O", 0.3068, 0.5017, 0.7018], ["O", 0.5133, 0.2634, 0.9022], ["O", 0.0216, 0.9302, 0.814], ["O", 0.3141, 0.6769, 0.8645], ["Zr", 0.2289, 0.4553, 0.8766], ["Al", 0.3588, 0.02, 0.6753], ["O", 0.2735, 0.9974, 0.7773], ["O", 0.2411, 0.9906, 0.7078], ["O", 0.3643, 0.4421, 0.9083], ["O", 0.4703, 0.0026, 0.9618], ["O", 0.7648, 0.6739, 0.8228], ["O", 0.4708, 0.4927, 0.9609], ["O", 0.4691, 0.9508, 0.8539], ["O", 0.8792, 0.1348, 0.9093], ["O", 0.0111, 0.4974, 0.7564], ["O", 0.9911, 0.0101, 0.9654], ["Al", 0.1492, 0.4896, 0.6788], ["O", 0.8576, 0.8628, 0.9231], ["Al", 0.7926, 0.7267, 0.8965], ["Al", 0.4936, 0.1212, 0.8768], ["Al", 0.8715, 0.4991, 0.6749], ["O", 0.5149, 0.0295, 0.654], ["O", 0.9989, 0.3402, 0.8635], ["O", 0.3221, 0.6495, 0.6577], ["Zr", 0.7312, 0.1427, 0.7854], ["Al", 0.9942, 0.3441, 0.942], ["O", 0.024, 0.0272, 0.7585], ["Al", 0.9343, 0.8387, 0.7457], ["O", 0.0236, 0.3288, 0.702], ["O", 0.8495, 0.0526, 0.7057], ["O", 0.3801, 0.7982, 0.799]]}, "structure_after_r2scan": {"lattice_angstrom": [[9.228, 5.328, 0.0], [-9.228, 5.328, 0.0], [0.0, 0.0, 44.266]], "sites_fractional": [["Si", 0.9994, 0.4929, 0.6157], ["Si", 0.1663, 0.8381, 0.6205], ["Si", 0.9983, 0.9981, 0.6187], ["Si", 0.1616, 0.3276, 0.618], ["Si", 0.3293, 0.6605, 0.6206], ["Si", 0.3354, 0.1658, 0.6201], ["Si", 0.4999, 0.5, 0.6211], ["Si", 0.6687, 0.8285, 0.6214], ["Si", 0.5004, 0.9994, 0.6175], ["Si", 0.6686, 0.3325, 0.6173], ["Si", 0.8354, 0.657, 0.6212], ["Si", 0.8287, 0.164, 0.6182], ["C", 0.1669, 0.6681, 0.6063], ["C", 0.3333, 0.9985, 0.6045], ["C", 0.1672, 0.1637, 0.6053], ["C", 0.3311, 0.4965, 0.6056], ["C", 0.4997, 0.8286, 0.6071], ["C", 0.5005, 0.334, 0.606], ["C", 0.6695, 0.6638, 0.6066], ["C", 0.8311, 0.9973, 0.6056], ["C", 0.6654, 0.1644, 0.6036], ["C", 0.8344, 0.4966, 0.6034], ["C", 0.9974, 0.8302, 0.6062], ["C", 0.9971, 0.3266, 0.6029], ["Si", 0.1674, 0.6678, 0.5627], ["Si", 0.3329, 0.9997, 0.5622], ["Si", 0.1671, 0.1662, 0.5624], ["Si", 0.333, 0.4994, 0.5626], ["Si", 0.4998, 0.8317, 0.563], ["Si", 0.4998, 0.3337, 0.5627], ["Si", 0.6676, 0.6661, 0.5632], ["Si", 0.8326, 0.9991, 0.5625], ["Si", 0.6667, 0.1665, 0.5615], ["Si", 0.8331, 0.4997, 0.5616], ["Si", 0.9992, 0.8324, 0.5628], ["Si", 0.999, 0.3315, 0.5612], ["C", 0.1667, 0.5, 0.5481], ["C", 0.3333, 0.8333, 0.5481], ["C", 0.1667, 1.0, 0.5481], ["C", 0.3333, 0.3333, 0.5481], ["C", 0.5, 0.6667, 0.5481], ["C", 0.5, 0.1667, 0.5481], ["C", 0.6667, 0.5, 0.5481], ["C", 0.8333, 0.8333, 0.5481], ["C", 0.6667, 1.0, 0.5481], ["C", 0.8333, 0.3333, 0.5481], ["C", 0.0, 0.6667, 0.5481], ["C", 0.0, 0.1667, 0.5481], ["Si", 0.1667, 0.5, 0.5053], ["Si", 0.3333, 0.8333, 0.5053], ["Si", 0.1667, 1.0, 0.5053], ["Si", 0.3333, 0.3333, 0.5053], ["Si", 0.5, 0.6667, 0.5053], ["Si", 0.5, 0.1667, 0.5053], ["Si", 0.6667, 0.5, 0.5053], ["Si", 0.8333, 0.8333, 0.5053], ["Si", 0.6667, 1.0, 0.5053], ["Si", 0.8333, 0.3333, 0.5053], ["Si", 0.0, 0.6667, 0.5053], ["Si", 0.0, 0.1667, 0.5053], ["C", 0.1667, 0.6667, 0.4911], ["C", 0.3333, 0.0, 0.4911], ["C", 0.1667, 0.1667, 0.4911], ["C", 0.3333, 0.5, 0.4911], ["C", 0.5, 0.8333, 0.4911], ["C", 0.5, 0.3333, 0.4911], ["C", 0.6667, 0.6667, 0.4911], ["C", 0.8333, 0.0, 0.4911], ["C", 0.6667, 0.1667, 0.4911], ["C", 0.8333, 0.5, 0.4911], ["C", 0.0, 0.8333, 0.4911], ["C", 0.0, 0.3333, 0.4911], ["Si", 0.1667, 0.6667, 0.4484], ["Si", 0.3333, 0.0, 0.4484], ["Si", 0.1667, 0.1667, 0.4484], ["Si", 0.3333, 0.5, 0.4484], ["Si", 0.5, 0.8333, 0.4484], ["Si", 0.5, 0.3333, 0.4484], ["Si", 0.6667, 0.6667, 0.4484], ["Si", 0.8333, 0.0, 0.4484], ["Si", 0.6667, 0.1667, 0.4484], ["Si", 0.8333, 0.5, 0.4484], ["Si", 0.0, 0.8333, 0.4484], ["Si", 0.0, 0.3333, 0.4484], ["C", 1.0, 0.5, 0.4343], ["C", 0.1667, 0.8333, 0.4343], ["C", 0.0, 0.0, 0.4343], ["C", 0.1667, 0.3333, 0.4343], ["C", 0.3333, 0.6667, 0.4343], ["C", 0.3333, 0.1667, 0.4343], ["C", 0.5, 0.5, 0.4343], ["C", 0.6667, 0.8333, 0.4343], ["C", 0.5, 1.0, 0.4343], ["C", 0.6667, 0.3333, 0.4343], ["C", 0.8333, 0.6667, 0.4343], ["C", 0.8333, 0.1667, 0.4343], ["Si", 1.0, 0.5, 0.3916], ["Si", 0.1667, 0.8333, 0.3916], ["Si", 0.0, 0.0, 0.3916], ["Si", 0.1667, 0.3333, 0.3916], ["Si", 0.3333, 0.6667, 0.3916], ["Si", 0.3333, 0.1667, 0.3916], ["Si", 0.5, 0.5, 0.3916], ["Si", 0.6667, 0.8333, 0.3916], ["Si", 0.5, 1.0, 0.3916], ["Si", 0.6667, 0.3333, 0.3916], ["Si", 0.8333, 0.6667, 0.3916], ["Si", 0.8333, 0.1667, 0.3916], ["C", 0.1667, 0.6667, 0.3773], ["C", 0.3333, 0.0, 0.3773], ["C", 0.1667, 0.1667, 0.3773], ["C", 0.3333, 0.5, 0.3773], ["C", 0.5, 0.8333, 0.3773], ["C", 0.5, 0.3333, 0.3773], ["C", 0.6667, 0.6667, 0.3773], ["C", 0.8333, 0.0, 0.3773], ["C", 0.6667, 0.1667, 0.3773], ["C", 0.8333, 0.5, 0.3773], ["C", 0.0, 0.8333, 0.3773], ["C", 0.0, 0.3333, 0.3773], ["H", 0.1667, 0.6667, 0.3531], ["H", 0.3333, 0.0, 0.3531], ["H", 0.1667, 0.1667, 0.3531], ["H", 0.3333, 0.5, 0.3531], ["H", 0.5, 0.8333, 0.3531], ["H", 0.5, 0.3333, 0.3531], ["H", 0.6667, 0.6667, 0.3531], ["H", 0.8333, 0.0, 0.3531], ["H", 0.6667, 0.1667, 0.3531], ["H", 0.8333, 0.5, 0.3531], ["H", 0.0, 0.8333, 0.3531], ["H", 0.0, 0.3333, 0.3531], ["Si", 0.9995, 0.5012, 0.0023], ["Si", 0.1682, 0.8396, 0.0004], ["Si", 0.9977, 0.004, 0.0021], ["Si", 0.1649, 0.3346, 0.0019], ["Si", 0.3345, 0.6666, 0.9981], ["Si", 0.3348, 0.1677, 0.9982], ["Si", 0.4964, 0.4998, 0.999], ["Si", 0.667, 0.8411, 0.9984], ["Si", 0.4956, 0.0001, 0.9979], ["Si", 0.6651, 0.339, 0.9991], ["Si", 0.8413, 0.6698, 0.9999], ["Si", 0.8365, 0.1682, 0.0003], ["C", 0.1679, 0.6704, 0.0129], ["C", 0.3334, 0.003, 0.0146], ["C", 0.1683, 0.1689, 0.0137], ["C", 0.3332, 0.5012, 0.0145], ["C", 0.4984, 0.8345, 0.0131], ["C", 0.4986, 0.3351, 0.0134], ["C", 0.6684, 0.669, 0.011], ["C", 0.8322, 0.0024, 0.0155], ["C", 0.6667, 0.1695, 0.0117], ["C", 0.8328, 0.5013, 0.0149], ["C", 0.0013, 0.8376, 0.0149], ["C", 0.9998, 0.3352, 0.0156], ["Si", 0.1677, 0.6679, 0.0564], ["Si", 0.3333, 0.0005, 0.0567], ["Si", 0.1676, 0.167, 0.0567], ["Si", 0.3337, 0.5004, 0.0568], ["Si", 0.4994, 0.8334, 0.056], ["Si", 0.4994, 0.3332, 0.0564], ["Si", 0.6668, 0.667, 0.0557], ["Si", 0.8326, 0.0002, 0.0573], ["Si", 0.6664, 0.1669, 0.0558], ["Si", 0.8327, 0.4999, 0.0572], ["Si", 0.0002, 0.834, 0.0572], ["Si", 0.9996, 0.3332, 0.0575], ["C", 0.1667, 0.5, 0.071], ["C", 0.3333, 0.8333, 0.071], ["C", 0.1667, 1.0, 0.071], ["C", 0.3333, 0.3333, 0.071], ["C", 0.5, 0.6667, 0.071], ["C", 0.5, 0.1667, 0.071], ["C", 0.6667, 0.5, 0.071], ["C", 0.8333, 0.8333, 0.071], ["C", 0.6667, 1.0, 0.071], ["C", 0.8333, 0.3333, 0.071], ["C", 0.0, 0.6667, 0.071], ["C", 0.0, 0.1667, 0.071], ["Si", 0.1667, 0.5, 0.1138], ["Si", 0.3333, 0.8333, 0.1138], ["Si", 0.1667, 1.0, 0.1138], ["Si", 0.3333, 0.3333, 0.1138], ["Si", 0.5, 0.6667, 0.1138], ["Si", 0.5, 0.1667, 0.1138], ["Si", 0.6667, 0.5, 0.1138], ["Si", 0.8333, 0.8333, 0.1138], ["Si", 0.6667, 1.0, 0.1138], ["Si", 0.8333, 0.3333, 0.1138], ["Si", 0.0, 0.6667, 0.1138], ["Si", 0.0, 0.1667, 0.1138], ["C", 0.1667, 0.6667, 0.128], ["C", 0.3333, 0.0, 0.128], ["C", 0.1667, 0.1667, 0.128], ["C", 0.3333, 0.5, 0.128], ["C", 0.5, 0.8333, 0.128], ["C", 0.5, 0.3333, 0.128], ["C", 0.6667, 0.6667, 0.128], ["C", 0.8333, 0.0, 0.128], ["C", 0.6667, 0.1667, 0.128], ["C", 0.8333, 0.5, 0.128], ["C", 0.0, 0.8333, 0.128], ["C", 0.0, 0.3333, 0.128], ["Si", 0.1667, 0.6667, 0.1707], ["Si", 0.3333, 0.0, 0.1707], ["Si", 0.1667, 0.1667, 0.1707], ["Si", 0.3333, 0.5, 0.1707], ["Si", 0.5, 0.8333, 0.1707], ["Si", 0.5, 0.3333, 0.1707], ["Si", 0.6667, 0.6667, 0.1707], ["Si", 0.8333, 0.0, 0.1707], ["Si", 0.6667, 0.1667, 0.1707], ["Si", 0.8333, 0.5, 0.1707], ["Si", 0.0, 0.8333, 0.1707], ["Si", 0.0, 0.3333, 0.1707], ["C", 1.0, 0.5, 0.1847], ["C", 0.1667, 0.8333, 0.1847], ["C", 0.0, 0.0, 0.1847], ["C", 0.1667, 0.3333, 0.1847], ["C", 0.3333, 0.6667, 0.1847], ["C", 0.3333, 0.1667, 0.1847], ["C", 0.5, 0.5, 0.1847], ["C", 0.6667, 0.8333, 0.1847], ["C", 0.5, 1.0, 0.1847], ["C", 0.6667, 0.3333, 0.1847], ["C", 0.8333, 0.6667, 0.1847], ["C", 0.8333, 0.1667, 0.1847], ["Si", 1.0, 0.5, 0.2275], ["Si", 0.1667, 0.8333, 0.2275], ["Si", 0.0, 0.0, 0.2275], ["Si", 0.1667, 0.3333, 0.2275], ["Si", 0.3333, 0.6667, 0.2275], ["Si", 0.3333, 0.1667, 0.2275], ["Si", 0.5, 0.5, 0.2275], ["Si", 0.6667, 0.8333, 0.2275], ["Si", 0.5, 1.0, 0.2275], ["Si", 0.6667, 0.3333, 0.2275], ["Si", 0.8333, 0.6667, 0.2275], ["Si", 0.8333, 0.1667, 0.2275], ["C", 0.1667, 0.6667, 0.2418], ["C", 0.3333, 0.0, 0.2418], ["C", 0.1667, 0.1667, 0.2418], ["C", 0.3333, 0.5, 0.2418], ["C", 0.5, 0.8333, 0.2418], ["C", 0.5, 0.3333, 0.2418], ["C", 0.6667, 0.6667, 0.2418], ["C", 0.8333, 0.0, 0.2418], ["C", 0.6667, 0.1667, 0.2418], ["C", 0.8333, 0.5, 0.2418], ["C", 0.0, 0.8333, 0.2418], ["C", 0.0, 0.3333, 0.2418], ["H", 0.1667, 0.6667, 0.2659], ["H", 0.3333, 0.0, 0.2659], ["H", 0.1667, 0.1667, 0.2659], ["H", 0.3333, 0.5, 0.2659], ["H", 0.5, 0.8333, 0.2659], ["H", 0.5, 0.3333, 0.2659], ["H", 0.6667, 0.6667, 0.2659], ["H", 0.8333, 0.0, 0.2659], ["H", 0.6667, 0.1667, 0.2659], ["H", 0.8333, 0.5, 0.2659], ["H", 0.0, 0.8333, 0.2659], ["H", 0.0, 0.3333, 0.2659], ["O", 0.9105, 0.8039, 0.8699], ["Al", 0.9991, 0.2048, 0.8358], ["Zr", 0.1161, 0.9846, 0.8737], ["O", 0.7648, 0.7447, 0.7657], ["Al", 0.0026, 0.8605, 0.9452], ["O", 0.8878, 0.6746, 0.9635], ["O", 0.1544, 0.3419, 0.9644], ["Al", 0.2584, 0.31, 0.7185], ["O", 0.6679, 0.819, 0.6587], ["O", 0.1131, 0.1384, 0.703], ["O", 0.1393, 0.9746, 0.9164], ["O", 0.5636, 0.7307, 0.7125], ["Al", 0.6653, 0.1846, 0.6774], ["O", 0.1657, 0.8625, 0.9627], ["Al", 0.2338, 0.3553, 0.7852], ["O", 0.513, 0.105, 0.7034], ["O", 0.2743, 0.7255, 0.7478], ["Al", 0.5729, 0.5515, 0.8437], ["O", 0.7828, 0.3389, 0.7034], ["O", 0.997, 0.4703, 0.6523], ["O", 0.6043, 0.5847, 0.8829], ["O", 0.147, 0.4531, 0.9171], ["Al", 0.7153, 0.3431, 0.8404], ["Al", 0.8405, 0.4847, 0.9428], ["O", 0.147, 0.805, 0.863], ["O", 0.3305, 0.643, 0.9618], ["Zr", 0.4011, 0.1045, 0.7407], ["Al", 0.2237, 0.7837, 0.7837], ["O", 0.6922, 0.3349, 0.6541], ["O", 0.1481, 0.2828, 0.7509], ["O", 0.674, 0.1964, 0.866], ["Al", 0.3041, 0.4842, 0.9436], ["O", 0.3905, 0.2763, 0.7335], ["O", 0.5591, 0.3611, 0.8348], ["O", 0.5748, 0.7228, 0.8304], ["O", 0.0487, 0.5703, 0.6997], ["Al", 0.7449, 0.8482, 0.6954], ["O", 0.8613, 0.1808, 0.7528], ["O", 0.0359, 0.7423, 0.7531], ["O", 0.562, 0.1236, 0.7682], ["O", 0.8503, 0.6301, 0.6573], ["Al", 0.0836, 0.9568, 0.6865], ["O", 0.3334, 0.1019, 0.856], ["O", 0.8514, 0.059, 0.8175], ["O", 0.4969, 0.5132, 0.6576], ["O", 0.6358, 0.8899, 0.7789], ["O", 0.3388, 0.157, 0.6568], ["Al", 0.8295, 0.2309, 0.8902], ["Al", 0.3303, 0.0055, 0.942], ["O", 0.0749, 0.6353, 0.8053], ["Al", 0.3004, 0.8082, 0.878], ["O", 0.8092, 0.317, 0.8079], ["Al", 0.3599, 0.2597, 0.8368], ["Al", 0.9871, 0.1234, 0.7358], ["O", 0.864, 0.3551, 0.9194], ["O", 0.9839, 0.4825, 0.965], ["O", 0.7631, 0.5438, 0.9152], ["Zr", 0.9567, 0.6862, 0.8378], ["Al", 0.8275, 0.9917, 0.9405], ["O", 0.8174, 0.1594, 0.6563], ["Al", 0.9065, 0.3335, 0.7284], ["Al", 0.0909, 0.6353, 0.7355], ["O", 0.3717, 0.4318, 0.844], ["Al", 0.4376, 0.7657, 0.8358], ["O", 0.8683, 0.1723, 0.9634], ["Al", 0.9767, 0.1594, 0.6768], ["Al", 0.4502, 0.613, 0.6816], ["O", 0.9063, 0.8289, 0.7056], ["Al", 0.9922, 0.4459, 0.7964], ["Zr", 0.7744, 0.8292, 0.8056], ["O", 0.2539, 0.2086, 0.8011], ["O", 0.132, 0.3177, 0.6548], ["Zr", 0.5381, 0.4061, 0.9225], ["O", 0.1769, 0.8739, 0.6576], ["O", 0.3827, 0.5244, 0.7755], ["O", 0.1317, 0.1814, 0.8567], ["O", 0.3669, 0.9452, 0.9055], ["O", 0.9942, 0.0079, 0.6563], ["O", 0.3432, 0.1633, 0.9611], ["Al", 0.1369, 0.0218, 0.7894], ["O", 0.6719, 0.3739, 0.9621], ["O", 0.091, 0.3544, 0.8077], ["Zr", 0.459, 0.7145, 0.7592], ["O", 0.8618, 0.4973, 0.8548], ["O", 0.6787, 0.8728, 0.9627], ["O", 0.2967, 0.4803, 0.7028], ["O", 0.4981, 0.2301, 0.9039], ["O", 0.0101, 0.8999, 0.8155], ["O", 0.3039, 0.6478, 0.8651], ["Zr", 0.2166, 0.4245, 0.8774], ["Al", 0.3578, 0.0202, 0.6759], ["O", 0.2616, 0.9667, 0.7785], ["O", 0.2374, 0.9761, 0.7085], ["O", 0.3512, 0.4138, 0.9098], ["O", 0.4703, 0.9972, 0.9621], ["O", 0.7515, 0.6414, 0.8238], ["O", 0.4688, 0.4851, 0.9614], ["O", 0.4557, 0.9207, 0.8549], ["O", 0.8437, 0.0917, 0.9073], ["O", 0.9964, 0.467, 0.7563], ["O", 0.9845, 0.9969, 0.9649], ["Al", 0.1385, 0.472, 0.6792], ["O", 0.8472, 0.8406, 0.9234], ["Al", 0.7768, 0.7004, 0.8976], ["Al", 0.4793, 0.0904, 0.8776], ["Al", 0.8691, 0.4897, 0.6753], ["O", 0.5079, 0.0215, 0.6545], ["O", 0.986, 0.3102, 0.8649], ["O", 0.3158, 0.6374, 0.6587], ["Zr", 0.7181, 0.107, 0.7859], ["Al", 0.9969, 0.3423, 0.9437], ["O", 0.0129, 0.9977, 0.7591], ["Al", 0.9237, 0.8106, 0.7452], ["O", 0.0152, 0.3095, 0.7025], ["O", 0.8421, 0.0318, 0.706], ["O", 0.3691, 0.7687, 0.7998]]}, "definitions": "The barrier for holes is the channel's valence edge less the insulator's, and that for electrons is the insulator's conduction edge less the channel's. By our own rule, the glass's valence edge passes over one filled level for every 20 anions, which in oxides usually puts it 0.2 to 0.7 eV under the highest, and with nitrogen can put it further. Its conduction edge passes over up to as many empty levels that are spread over fewer than ten atoms.", "notes_on_the_results": {"known_limit": "Against 12 measured cases on GaN and SiC, ten of this method's conduction edges were within about 0.8 eV, as often high as low. MgO's was about 3 eV too low, and that of an oxide of Al and Ti 1.5 eV too high. So a change in the barrier for electrons between insulators was no better than predicting none. "}, "run_times": ["r²SCAN and HSE06 on the channel's crystal (8 atoms): 8 s on 16 vCPUs (Intel Xeon).", "melt, quench and vibrations of the glass with PET-MAD, 6 runs (117 atoms): 1,742 to 2,036 s each on 4 vCPUs (AMD EPYC).", "r²SCAN relaxation of the glass in the DFT code, 6 runs (117 atoms): 76 to 155 s each on 16 vCPUs (AMD EPYC).", "levels of the glass in the DFT code, once with HSE06 and twice with dielectric-dependent PBE0, 6 runs (117 atoms): 183 to 351 s each on 16 vCPUs (AMD EPYC, Intel Xeon).", "melt and quench of the insulator on the channel with PET-MAD, 10 runs (284 atoms): 899 to 1,147 s each on 16 vCPUs (AMD EPYC, Intel Xeon).", "r²SCAN relaxation of the stack in the DFT code, 10 runs (380 atoms): 129 to 370 s each on 16 vCPUs (AMD EPYC, Intel Xeon)."]}